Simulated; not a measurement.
{"formula": "Sb2Se", "space_group": "P2/m", "property": "relaxed structure and formation energy", "method": {"name": "r²SCAN+rVV10", "program": "dft"}, "notes": ["A learned potential took the relaxation's first steps, and DFT finished it. No distortion of lower symmetry was looked for, except any that an order of spins or orbitals brings, so the crystal may be unstable against one.", "The values with spin–orbit coupling rest on a further run, with no atom moved. All the others leave it out.", "The hull is built from a list of measured and predicted phases of these elements, in the same method. Most of those were relaxed by a learned potential and then loosely by DFT, which in a few left the potential's cell as it was.", "The states at the Fermi level are averaged over about 0.1 eV.", "A label such as Sb1 counts that element's sites, in the structure's order.", "The formation energy is relative to rhombohedral Sb and trigonal Se."], "structure": {"cell": {"a": 5.235, "b": 4.25, "c": 7.362, "beta": 91.82}, "sites": [["Sb", "1a", 0, 0, 0], ["Sb", "1f", 0, 0.5, 0.5], ["Sb", "2m", 0.3499, 0, 0.6705], ["Se", "2n", 0.2939, 0.5, 0.1771]], "relaxed_in": "r²SCAN+rVV10", "before_relaxation": {"source": "a calculated one from the Alexandria database", "space_group": "P2/m", "cell": {"a": 5.288, "b": 4.29, "c": 7.461, "beta": 91.84}, "sites": [["Sb", "1a", 0, 0, 0], ["Sb", "1f", 0, 0.5, 0.5], ["Sb", "2m", 0.353, 0, 0.6716], ["Se", "2n", 0.2945, 0.5, 0.1779]]}}, "values": {"formation_energy_eV_per_atom": -0.056, "energy_above_hull_meV_per_atom": 104, "cohesive_energy_eV_per_atom": 2.82, "band_gap_eV": 0.0, "states_at_fermi_level_per_eV_per_atom": 0.36, "unenhanced_sommerfeld_coefficient_mJ_per_K2_per_mol_of_atoms": 0.84, "density_g_per_cm3": 6.54, "volume_Å3_per_atom": 27.28, "magnetic_order": "none", "formation_energy_with_spin_orbit_eV_per_atom": -0.054, "band_gap_with_spin_orbit_eV": 0.0, "states_at_fermi_level_with_spin_orbit_per_eV_per_atom": 0.36, "dimensions_of_bonding": 3, "is_polar": false, "nearest_neighbours_Å": {"Sb–Se": 2.87, "Sb–Sb": 3.0}, "neighbours": {"Sb1": "4 Se at 2.91 Å and 2 Sb at 3.09 Å", "Sb2": "2 Se at 2.87 Å and 4 Sb at 3.05 Å", "Sb3": "4 Sb (1 at 3.00, 2 at 3.05 and 1 at 3.09 Å) and 2 Se at 3.02 Å", "Se": "5 Sb (1 at 2.87, 2 at 2.91 and 2 at 3.02 Å) [SeSb₅ square pyramid]"}, "lowest_mixture_of_other_formulas": [{"formula": "Sb2Se3", "space_group": "Pnma", "share_of_atoms": 0.556, "formation_energy_eV_per_atom": -0.289, "structure_is_from": "the Materials Project"}, {"formula": "Sb", "share_of_atoms": 0.444}], "energy_above_that_mixture_meV_per_atom": 104}, "notes_on_the_results": {"notes": ["Through its 4 Se, Sb1 shares edges with 4 Sb, and corners with 8 Sb (Sb–Se–Sb 95 to 173°). Through its 2 Se, Sb2 shares corners with 8 Sb (Sb–Se–Sb 92 to 95°). Through its 2 Se, Sb3 shares an edge with 1 Sb, and corners with 6 Sb (Sb–Se–Sb 89 to 173°).", "Another structure of this formula, one built by analogy with a form of Sb₂Te, in space group P-3m1, whose strongest bonds, judged by their lengths, form layers, lies 82 meV per atom below the crystal. That structure has a formation energy of −0.138 eV per atom and 29.5 Å³ per atom, and is listed with 9 atoms in its primitive cell. On its own mesh of k-points, that structure's gap is zero in r²SCAN+rVV10.", "No moments survive from a start with parallel spins."], "on_the_method": {"known_error": "On compounds with a large volume per atom in our tests, it missed measured formation enthalpies by 0.06 eV per atom and volumes by 1.7% on average. Its competing phases and elements may have used any of our builds. Put on one zero, their energies agreed within 0.13 meV per atom in nine of ten, but about one magnetic run in fifty ended in another state."}}, "run_times": {"relaxation_and_ground_state": ["The learned potential PET-MAD, first guess at the structure, which DFT may not use (6 atoms): 10 s on 4 vCPUs (Intel Xeon).", "r²SCAN+rVV10 single point, 2 runs (6 atoms): 14 s (60 k-points, spin-polarised) and 14 s (200 k-points, light settings) on 4 vCPUs (Intel Xeon).", "r²SCAN+rVV10 single point, 2 runs (6 atoms): 6 s (200 k-points, spin-polarised, light settings) and 14 s (560 k-points) on 16 vCPUs (Intel Xeon).", "r²SCAN+rVV10 relaxation, 2 runs (6 atoms): 7 s (240 k-points, 7 steps) and 13 s (560 k-points, 5 steps) on 16 vCPUs (AMD EPYC).", "r²SCAN+rVV10 single point with band energies (6 atoms, 280 k-points, bands at 387 k-points): 12 s on 16 vCPUs (Intel Xeon).", "r²SCAN+rVV10 single point with density of states (6 atoms, 120 k-points, 960-point k-mesh for the density of states): 13 s on 16 vCPUs (AMD EPYC).", "r²SCAN+rVV10+SOC single point with density of states (6 atoms, 120 k-points, 960-point k-mesh for the density of states): 40 s on 16 vCPUs (Intel Xeon).", "Together these used 31 vCPU-minutes."]}}